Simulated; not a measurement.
{"formula": "Ge2OF4", "space_group": "Cc", "property": "Pockels effect", "method": {"name": "r²SCAN perturbation theory for χ⁽²⁾, the Raman tensors and the Born charges, and r²SCAN+rVV10 finite displacements for the vibrations at Γ, in a clamped cell at 0 K and at low optical frequency", "program": "The DFT code, with our own scripts for combining those by Veithen, Gonze and Ghosez's formula", "known_error": "In our tests on ten bulk crystals with gaps over 1.5 eV in r²SCAN, a main entry was typically 16% from the measured one and 0.6 to 1.3 times it, but three or four times off against films of AlN and GaN, and other entries were rougher."}, "notes": ["r is in Voigt's notation, with x along a, y along b and z normal to both. Symmetry gives the entries that aren't listed, and all change sign in the inverted crystal.", "Each largest value is over all polarisations of the light and directions of the field. The field's sense, which isn't given, is the one that makes r positive, and its parts' signs follow that.", "A field E changes the refractive index n by −n³rE/2.", "The electrons' and the ions' parts are given for the six largest entries only.", "The remaining notes are on the crystal's structure and ground state.", "The gap of a halide in r²SCAN+rVV10 is typically 25 to 35% too narrow, by our tests."], "caution": "The crystal's structure or ground state is in some doubt; see the notes after the results.", "structure": {"cell": {"a": 5.458, "b": 18.703, "c": 5.25, "beta": 121.46}, "sites": [["Ge", "4a", 0, 0.0539, 0], ["Ge", "4a", 0.0361, 0.335, 0.6985], ["O", "4a", 0.249, 0.1264, 0.1844], ["F", "4a", 0.0463, 0.3283, 0.3803], ["F", "4a", 0.1176, 0.253, 0.8659], ["F", "4a", 0.2304, 0.0105, 0.8584], ["F", "4a", 0.3431, 0.3844, 0.9287]], "relaxed_in": "r²SCAN+rVV10", "starting_structure": "a calculated one from the Alexandria database"}, "values": {"largest_r_pm_per_V": 6.69, "largest_n3r_pm_per_V": 23.8, "largest_n3r_over_the_permittivity_along_the_field_pm_per_V": 3.55, "of_the_largest_r": {"light_polarised": "at θ = 14° from z and φ = 0° from x", "field": "at θ = 18° from z and φ = 180° from x", "electrons_part_pm_per_V": -0.29, "ions_part_pm_per_V": 6.98, "clamped_permittivity_along_the_field": 7.5, "vibrations_that_give_most": [{"frequency_cm-1": 60, "part_pm_per_V": 3.18, "kinetic_energy": "52% on Ge and 45% on F"}, {"frequency_cm-1": 35, "part_pm_per_V": 0.89, "kinetic_energy": "63% on F and 32% on Ge"}]}, "of_the_largest_n3r_over_the_permittivity": {"light_polarised": "at θ = 85° from z and φ = 180° from x", "field": "at θ = 84° from z and φ = 180° from x", "refractive_index": 1.546, "r_pm_per_V": 5.24, "electrons_part_pm_per_V": -0.42, "ions_part_pm_per_V": 5.66, "clamped_permittivity_along_the_field": 5.44, "vibrations_that_give_most": [{"frequency_cm-1": 60, "part_pm_per_V": 2.28, "kinetic_energy": "52% on Ge and 45% on F"}, {"frequency_cm-1": 35, "part_pm_per_V": 1.17, "kinetic_energy": "63% on F and 32% on Ge"}]}, "r_pm_per_V": {"r33": 5.51, "r11": 4.91, "r62": 3.36, "r53": 2.83, "r13": -2.83, "r42": 2.55, "r31": -2.42, "r23": 1.76, "r21": 1.36, "r51": -0.29}, "electrons_parts_pm_per_V": {"r33": -0.24, "r11": -0.22, "r62": 0.48, "r53": -0.07, "r13": 0.71, "r42": -0.06}, "ions_parts_pm_per_V": {"r33": 5.75, "r11": 5.13, "r62": 2.88, "r53": 2.9, "r13": -3.54, "r42": 2.61}, "refractive_indices_for_light_polarised": {"at θ = 31° from z and φ = 0° from x": 1.525, "at θ = 59° from z and φ = 180° from x": 1.551, "along b": 1.568}}, "ground_state": {"method": "r²SCAN+rVV10", "program": "dft", "energy_above_hull_meV_per_atom": 121, "magnetic_order": "none"}, "notes_on_the_results": {"notes": ["The electrons' response keeps r²SCAN's own gap, which is about 4.4 eV on its k-mesh, though a mesh can miss the band edges. The cell is clamped, as above its acoustic resonances, so the part that a piezoelectric strain adds is left out.", "An assumed error of 0.06 eV/Å² in the force constants could change the largest r by about 1.10 pm/V.", "The product n³r is largest for about the same light and field as r.", "With the force constants stiffer by an assumed error of 0.06 eV/Å², the r in the largest n³r over the permittivity would be about 4.41 pm/V. With them as much softer, it could change far more.", "The remaining notes are on the crystal's structure and ground state.", "The crystal's relaxation moved far from the starting structure."]}, "run_times": {"this_property": ["r²SCAN DFPT Raman tensors and χ⁽²⁾ with their ground state (14 atoms, 3×3×3 k-mesh, 4×4×4 k-mesh for the density and further k-points of its own for the field's response): 51 s on 16 vCPUs (Intel Xeon).", "r²SCAN+rVV10 finite-difference Γ-point phonons with their ground state (14 atoms, 48 k-points): 3.2 min on 16 vCPUs (Intel Xeon).", "r²SCAN DFPT permittivity and Born charges with their ground state (14 atoms, 48 k-points, further k-points of its own for the field's response): 11 s on 16 vCPUs (AMD EPYC).", "Together these used 69 vCPU-minutes."]}}